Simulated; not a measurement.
{"formula": "BaCrS2", "space_group": "P4/nmm", "property": "electronic permittivity and Born charges", "method": {"name": "HSE06 perturbation theory, with the ions held, on the structure from r²SCAN, in its magnetic order", "program": "dft", "known_error": "In our tests of HSE06 on 15 magnetic insulators, beside four in which it gave no value or didn't finish, the electronic permittivity was typically 6% from the measured one, and no crystal's mean error was much over 10%, except in two compounds of Eu, whose values were 20 and 51% too high."}, "notes": ["HSE06, or a U, can also open a gap in a crystal that is really a metal, and an insulator's response then doesn't apply to it.", "The structure's stability wasn't tested in HSE06.", "The remaining notes are on the crystal's structure and ground state.", "r²SCAN can give a metal moments that are too large, or that the real one lacks, and can choose the wrong order.", "r²SCAN puts the magnetic metals Cr, Fe and Co too low in energy beside many of their compounds, so this crystal's energy above the hull may be too high."], "caution": "Some of these results are doubtful; see the notes after them.", "structure": {"origin_choice": 2, "cell": {"a": 4.615, "c": 9.147}, "sites": [["Ba", "2c", 0.25, 0.25, 0.3114], ["Cr", "2c", 0.25, 0.25, 0.9158], ["S", "2a", 0.75, 0.25, 0], ["S", "2c", 0.25, 0.25, 0.6512]], "relaxed_in": "r²SCAN", "starting_structure": "a measured one from the Crystallography Open Database"}, "values": {"electronic_permittivity": null, "refractive_index": null, "principal_refractive_indices": null, "birefringence": null, "reflectance_below_the_gap": null, "electronic_polarisability_Å3_per_formula_unit": null, "electronic_permittivity_tensor": null, "born_charges_e": null}, "ground_state": {"method": "r²SCAN", "program": "dft", "energy_above_hull_meV_per_atom": 14, "magnetic_order": "antiferromagnetic", "kind_of_order_is_decided_in_this_method": false}, "notes_on_the_results": {"notes": ["The numbers that follow are only as calculated, and are too unsure to count as results. The response to a field didn't converge with the k-points of our usual mesh, and a run on a finer one gave no result.", "Electronic permittivity ε∞, with the ions held: 6.53 in the plane of a and b and 5.45 along c, with a mean of 6.17. Well below the gap and above the vibrations, the mean gives a refractive index of 2.484, and the birefringence is 0.221, with the lower index for a field along c.", "Born charges in e, as means over directions: Ba +2.80, Cr +1.82 (principal values +1.23, +2.12 and +2.12), S1 −2.17 (principal values −2.63, −2.63 and −1.25), S2 −2.45 (principal values −2.94, −2.21 and −2.21).", "The crystal has no gap in r²SCAN, and a separate run found one of 1.14 eV in HSE06.", "Where the gap without exact exchange is narrow or closed, as it is here, HSE06's electronic permittivity can be far off.", "The remaining notes are on the crystal's structure and ground state.", "The crystal's relaxation began in space group Pmmn with 8 atoms in the primitive cell, and ended within 0.03 Å of the higher symmetry of space group P4/nmm.", "The magnetic order is undecided, since the lowest states are too close to rank with confidence.", "The Cr ions lie on a symmetry axis and, by a rough count from the net moment, may have their d level partly filled, and no run started from a Jahn–Teller distortion that alternates from ion to ion. So r²SCAN could have missed a gap that needs such a distortion, or an order of the orbitals or charges.", "The ground state's bands, in r²SCAN, touch or overlap only slightly, and that functional can close a real gap."]}, "run_times": {"this_property": ["HSE06 single point (16 atoms, 32 k-points, spin-polarised): 27 s on 16 vCPUs (AMD EPYC).", "HSE06 DFPT permittivity and Born charges with their ground state (16 atoms, 32 k-points, spin-polarised): 26 min on 32 vCPUs (AMD EPYC).", "PBEsol+U single point, 5 runs (16 atoms, spin-polarised): from 8 s (16 k-points, light settings) to 18 s (98 k-points) on 4 vCPUs (AMD EPYC), summing to 55 s.", "PBEsol+U search for the lowest filling of the orbitals, 2 runs (16 atoms, 16 k-points, spin-polarised, light settings): 12 s each on 4 vCPUs (AMD EPYC).", "PBEsol+U single point with band energies, 3 runs (16 atoms, 98 k-points, spin-polarised): from 12 s (bands at 21 k-points) to 41 s (bands at 209 k-points) on 16 vCPUs (AMD EPYC), summing to 69 s.", "PBEsol+U single point with band energies (16 atoms, 98 k-points, bands at 15 k-points, spin-polarised): 22 s on 4 vCPUs (AMD EPYC).", "HSE06 DFPT permittivity and Born charges with their ground state, unfinished (16 atoms, 98 k-points, spin-polarised): 10 h on 32 vCPUs (AMD EPYC).", "Together these used 334 vCPU-hours."]}}